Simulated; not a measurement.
{"formula": "La3ZnN", "space_group": "Pnma", "property": "plasma frequency and Fermi velocity", "method": {"name": "r²SCAN+rVV10", "program": "The DFT code and BoltzTraP2 26.3.1", "known_error": "In our tests on 28 metals, its plasma frequencies missed the measured ones by 13% in the median and were mostly too high, most of all in the magnets Fe and FeSn, at 1.7 and 2.6 times the measured."}, "notes": ["BoltzTraP2 interpolated the bands from 3481 irreducible k-points. The sums over the Fermi surface are at 300 K, without spin–orbit coupling. The plasma frequency is Drude's, unscreened. All electrons are taken to have one mean free path λ, which isn't calculated. Correlations that make electrons heavier are left out."], "values": {"plasma_frequency_eV": 1.6, "rms_fermi_velocity_1e5_m_per_s": 2.54, "resistivity_times_mean_free_path_1e-16_ohm_m2": 55.5, "lowest_plasma_frequency_eV": 1.47, "highest_plasma_frequency_eV": 1.81, "resistivity_times_mean_free_path_along_best_axis_1e-16_ohm_m2": 46.0, "resistivity_times_mean_free_path_along_worst_axis_1e-16_ohm_m2": 63.6}, "structure": {"cell": {"a": 7.223, "b": 10.032, "c": 7.036}, "sites": [["La", "4c", 0.0098, 0.25, 0.0902], ["La", "8d", 0.2349, 0.0434, 0.7331], ["Zn", "4c", 0.4818, 0.25, 0.9828], ["N", "4a", 0, 0, 0]], "relaxed_in": "r²SCAN+rVV10", "starting_structure": "a calculated one from the Open Quantum Materials Database"}, "ground_state": {"method": "r²SCAN+rVV10", "program": "dft", "energy_above_hull_meV_per_atom": 0, "magnetic_order": "none"}, "notes_on_the_results": {"notes": ["The plasma frequency is 1.81 eV along a, 1.49 along b and 1.47 along c, with a root mean square of 1.60. On their own k-mesh, these sums have 0.39 states per eV and atom at the Fermi level.", "The resistivity times λ is 46.0 × 10⁻¹⁶ Ω m² along a, 60.2 along b and 63.6 along c, with a harmonic mean of 55.5."]}, "run_times": {"this_property": ["r²SCAN+rVV10 single point with band energies, 14 runs (20 atoms, 96 k-points): from 22 s (bands at 200 k-points) to 2.5 min (bands at 1,161 k-points) on 16 vCPUs, summing to 16 min.", "BoltzTraP2, band interpolation and Boltzmann transport, 5 runs (20 atoms, 12 bands): from 3 s (36 irreducible k-points) to 12 s (1,267 irreducible k-points) on 4 vCPUs (AMD EPYC), summing to 27 s.", "BoltzTraP2, band interpolation and Boltzmann transport (20 atoms, 12 bands, 3,481 irreducible k-points): 40 s on 32 vCPUs (Intel Xeon).", "Together these used 4.7 vCPU-hours."]}}